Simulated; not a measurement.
{"formula": "MgAg8Ga6", "space_group": "R-3", "property": "optical response and colour of a metal", "method": {"name": "r²SCAN", "program": "dft", "known_error": "In our tests on 21 metals, its reflectance near 633 nm missed the measured one by 4 percentage points in the median, but by 19 to 28 in copper, TiN and AuAl₂, and in an earlier test by 38 in VN."}, "notes": ["The spectrum is that of independent particles, without local fields or spin–orbit coupling. The free electrons' damping isn't calculated, but taken as 0.1 eV. The transitions between bands are smeared by 0.1 eV, and their lifetimes, which would smooth peaks and dips, are left out.", "A reflectance is a flat surface's at normal incidence, and the colour is that of its mirror reflection in daylight. They and ε are means over polarisations. The film is free-standing and has that mean ε, and the sunlight is AM1.5G. The sphere is far smaller than the wavelength, and a value for a range is a mean over photon energy.", "r²SCAN puts the filled d bands of Ag too high, so any transitions from them begin too low, in a true metal by some tenths of an eV.", "The lowest plasmon is taken as the first energy at which ε₁ rises through zero with an ε₂ under 2, or under 5 if that zero is sharp. The strongest peak of energy loss can lie far higher. Over 8 eV ε₁ often grazes zero, so the plasmon can be many eV wide, and another zero could have counted. Its energy hasn't been tested against measurement."], "values": {"unscreened_plasma_energy_of_free_electrons_eV": 5.41, "least_unscreened_plasma_energy_over_polarisations_eV": 5.18, "polarisation_of_plasmon_and_onset": "none, as they are those of the mean ε", "lowest_plasmon_eV": 10.24, "interband_onset_eV": null, "reflectance_percent": {"450 nm": 75, "550 nm": 77, "633 nm": 79, "650 nm": 79}, "permittivity_at_633_nm": {"ε1": -24, "ε2": 19}, "interband_ε2": {"0.5 eV": 152, "0.75 eV": 90, "1 eV": 66, "1.25 eV": 44, "1.5 eV": 32, "2 eV": 18, "3 eV": 7.4, "5 eV": 3.4}, "plasmonic_quality_−ε1/ε2_at_633_nm": 1.2, "colour_CIELAB": {"L*": 90, "a*": 1, "b*": 1, "C*": 2}, "sunlight_absorbed_by_an_opaque_piece_percent": 21, "daylight_through_a_10_nm_film_percent": 20, "width_of_hyperbolic_range_eV": 0.0, "absorption_of_a_small_sphere_in_water_um2_per_um3": {"400 to 700 nm": 11, "700 to 1350 nm": 2.2}, "mean_interband_ε2_from_800_to_2500_nm": 69}, "structure": {"cell": {"a": 8.11, "c": 14.509}, "sites": [["Mg", "3a", 0, 0, 0], ["Ag", "6c", 0, 0, 0.2056], ["Ag", "18f", 0.0122, 0.3229, 0.1299], ["Ga", "18f", 0.005, 0.2016, 0.6347]], "relaxed_in": "r²SCAN", "starting_structure": "a calculated one from the Alexandria database"}, "ground_state": {"method": "r²SCAN", "program": "dft", "energy_above_hull_meV_per_atom": 94, "magnetic_order": "none"}, "notes_on_the_results": {"notes": ["The free electrons' plasma energy is 5.41 eV (5.5 across c and 5.2 along c). With the transitions between bands, the lowest plasmon lies at 10.24 eV, where the mean ε₁ rises through zero and ε₂, with the free electrons' part, is 1.3.", "The mean ε₂ of the transitions between bands is already over 1 at 0.3 eV, the lowest energy that is looked at, so no onset is given. A clear window, in which it stays under 1 just above the plasmon, is looked for only where the plasmon lies under 5 eV.", "At 633 nm, depending on the polarisation, it reflects 81% across c and 76% along c, a contrast of 4 points by the unrounded values.", "The absorption of a small sphere of it in water has no strong, clear peak between 0.5 and 5 eV, but rises to 158 μm² per μm³ by 5 eV. The sphere's plasmon needs ε₁ near −3.5 and a small ε₂."]}, "run_times": {"this_property": ["r²SCAN single point with independent-particle optics (15 atoms, 243 k-points, 203 bands, k·p interpolation between the k-points): 65 s on 16 vCPUs (Intel Xeon)."]}}